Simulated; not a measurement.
{"formula": "PdSn2", "space_group": "I4_1/acd", "property": "relaxed structure and ground state", "method": {"name": "r²SCAN+D3", "program": "dft", "in_general": "The crystal is relaxed with density functional theory in a plane-wave PAW code, using r²SCAN+D3, with spin. That is r²SCAN, a meta-GGA functional, with the D3(BJ) correction for dispersion forces. DFT starts from a learned potential's guess (PET-MAD or PET-OMat) where that lies near the starting structure, and from the starting structure too where the guess goes far. A few collinear magnetic orders are tried wherever a moment survives, and the relaxation keeps the starting symmetry unless such an order lowers it. All this is at 0 K, for perfectly ordered crystals, without zero-point energy, spin–orbit coupling or a Hubbard U. D3 adds an attraction between pairs of atoms, whose strength goes by their elements and their numbers of neighbours. It is used with Becke–Johnson damping and without its three-body term. D4 has one, but its pair terms differ too, since they depend on charges and have other fitted numbers. In the binding between layers, chains or molecules, that difference outweighed the triples in about half of 38 crystals that we compared. For some elements the pairs' strength can change abruptly with the number of neighbours, which put steps of up to 75 meV per atom in the energies of their measured crystals as we scaled the cells. Such steps turned up with Cr, Mn, Fe, Co, Ni, Ge, Mo, Tc, Ru, Pd, In, Sn, W, Re, Tl and Pb, though seldom with some of them.", "caveats": ["Grey tin, the reference for Sn, really lies about 0.02 eV per atom below white tin, the metal (Mehl et al., arXiv:2010.07168), and r²SCAN makes that 0.13. So a metal's formation energy can be about 0.1 eV too high for each Sn atom, as our fit to measured intermetallics also finds, with a wide scatter. That changes its energy above competing phases only as far as elemental Sn is one of those competing phases."]}, "notes": ["Grey tin, the reference for Sn, really lies about 0.02 eV per atom below white tin, the metal (Mehl et al., arXiv:2010.07168), and r²SCAN makes that 0.13. So a metal's formation energy can be about 0.1 eV too high for each Sn atom, as our fit to measured intermetallics also finds, with a wide scatter. That changes its energy above competing phases only as far as elemental Sn is one of those competing phases.", "The dispersion term of r²SCAN+D3 can change abruptly with an atom's number of neighbours. As we scaled measured crystals' cells, this put steps of up to 2 meV per atom in the energies of some with Pd, and of up to 6 meV per atom in the energies of some with Sn. We didn't check this crystal or its elements' references for such a step. One could make its cell and energy wrong."], "values": {"volume_Å3_per_atom": 21.45, "density_g_per_cm3": 8.87, "formation_energy_eV_per_atom": -0.356, "band_gap_eV": 0.0, "magnetic_order": "none"}, "structure": {"origin_choice": 2, "cell": {"a": 6.495, "c": 24.401}, "sites": [["Pd", "16d", 0, 0.25, 0.3165], ["Sn", "16e", 0.2505, 0, 0.25], ["Sn", "16f", 0.1586, 0.4086, 0.125]], "relaxed_in": "r²SCAN+D3", "starting_structure": "a measured one from the Crystallography Open Database", "before_relaxation": {"space_group": "I4_1/acd", "origin_choice": 2, "cell": {"a": 6.491, "c": 24.353}, "sites": [["Pd", "16d", 0, 0.25, 0.3167], ["Sn", "16e", 0.2474, 0, 0.25], ["Sn", "16f", 0.1578, 0.4078, 0.125]]}}, "measured": ["Measured at an unlisted temperature: a = 6.491 Å and c = 24.353 Å (Solid State Sciences 6, 147, 2004; COD 1536200). The relaxed volume is 0.3% larger. In the measured cell, the relaxed fractional coordinates put every atom within 0.02 Å of its measured place."], "notes_on_the_results": {"notes": ["Relaxed PdSn₂: space group I4_1/acd, 24 atoms in the primitive cell, 21.45 Å³ per atom, 8.87 g/cm³", "Neighbours: Pd has 8 Sn (4 at 2.81 and 4 at 2.83 Å) and 1 Pd at 2.86 Å. Sn1 has 4 Pd at 2.81 Å and 6 Sn (2 at 3.16 and 4 at 3.25 Å). Sn2 has 4 Pd at 2.83 Å and 3 Sn (1 at 2.91 and 2 at 3.16 Å).", "Formation energy: −0.356 eV per atom, from fcc Pd (space group Fm-3m, ferromagnetic in r²SCAN+D3, unlike the real metal; the moments lower it by about 10 meV per atom) and grey Sn (space group Fd-3m).", "Magnetism: no moments. No lower state came from starting with parallel spins.", "Band gap (r²SCAN+D3): none, so it is a metal. The density of states at the Fermi level, averaged over about 0.1 eV, is 0.34 per eV per atom."]}, "run_times": {"this_calculation": ["The learned potential PET-MAD, first guess at the structure, which DFT may not use (24 atoms): 11 s on 4 vCPUs (AMD EPYC).", "r²SCAN+D3 single point, 2 runs (24 atoms): 23 s (64 k-points, light settings) and 43 s (25 k-points, spin-polarised) on 4 vCPUs (AMD EPYC).", "r²SCAN+D3 single point, 3 runs (24 atoms): from 9 s to 17 s (both of those: 64 k-points, spin-polarised, light settings) on 16 vCPUs (AMD EPYC), summing to 38 s.", "r²SCAN+D3 relaxation (24 atoms, 72 k-points, 6 steps): 14 s on 16 vCPUs (AMD EPYC).", "r²SCAN+D3 single point with band energies (24 atoms, 100 k-points, bands at 58 k-points): 36 s on 16 vCPUs (AMD EPYC).", "s-dftd3, D3 dispersion energies at several volumes (24 atoms): 1 s on 4 vCPUs (Intel Xeon).", "Together these used 29 vCPU-minutes."]}}